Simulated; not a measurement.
{"formula": "BaFe2Se3", "space_group": "Pmc2_1", "property": "relaxed structure and ground state", "method": {"name": "r²SCANh", "program": "dft", "in_general": "The crystal is relaxed with density functional theory in a plane-wave PAW code, using r²SCANh, a hybrid of r²SCAN with a tenth of exact exchange, with spin. DFT starts from a learned potential's guess (PET-MAD or PET-OMat) where that lies near the starting structure, and from the starting structure too where the guess goes far. A few collinear magnetic orders are tried wherever a moment survives, and the relaxation keeps the starting symmetry unless such an order lowers it. All this is at 0 K, for perfectly ordered crystals, without zero-point energy, spin–orbit coupling, a Hubbard U or long-range dispersion forces. Here r²SCAN relaxes each crystal first and searches its magnetic orders. r²SCANh then relaxes it again on a coarser k-mesh, and its energy is corrected to the usual mesh by the change that r²SCAN shows between the two. That leaves an error of about 2 meV per atom in an insulator, and up to 20 in a metal. Where both functionals give a crystal no moments and a gap of over 0.15 eV, and r²SCAN shows that the coarser mesh displaces its structure, that is corrected in the same way."}, "values": {"volume_Å3_per_atom": 25.7, "density_g_per_cm3": 5.23, "formation_energy_eV_per_atom": -1.189, "band_gap_eV": 1.91, "least_direct_gap_eV": 1.91, "magnetic_order": "antiferromagnetic", "net_spin_moment_μB_per_formula_unit": 0.0, "largest_atomic_spin_moment_μB": 3.35}, "structure": {"cell": {"a": 5.424, "b": 9.232, "c": 12.319}, "sites": [["Ba", "2a", 0, 0.2222, 0], ["Ba", "2b", 0.5, 0.2705, 0.3658], ["Fe", "4c", 0.2663, 0.1137, 0.6784], ["Fe", "4c", 0.2673, 0.3978, 0.698], ["Se", "2a", 0, 0.0604, 0.2724], ["Se", "2a", 0, 0.2721, 0.5684], ["Se", "2a", 0, 0.4871, 0.3318], ["Se", "2b", 0.5, 0.0061, 0.0394], ["Se", "2b", 0.5, 0.2377, 0.8261], ["Se", "2b", 0.5, 0.4205, 0.1008]], "relaxed_in": "r²SCANh", "starting_structure": "a measured one from the Crystallography Open Database", "before_relaxation": {"space_group": "Pnma", "cell": {"a": 12, "b": 5.471, "c": 9.216}, "sites": [["Ba", "4c", 0.1841, 0.25, 0.0106], ["Fe", "8d", 0.0053, 0.0007, 0.3546], ["Se", "4c", 0.1273, 0.25, 0.5071], ["Se", "4c", 0.3569, 0.25, 0.7305], ["Se", "4c", 0.3981, 0.25, 0.3174]]}}, "measured": ["Measured at 300 K, in space group Pnma: a = 12.000 Å, b = 5.471 Å and c = 9.216 Å (Caron et al., Physical Review B, 2011; COD 1504313). The relaxed volume is 1.9% larger. The relaxed crystal is less symmetric than the measured one: its cell's shape differs by strains of up to 2.0%, and its atoms are displaced by up to 0.22 Å."], "notes_on_the_results": {"notes": ["Relaxed BaFe₂Se₃: space group Pmc2_1, 24 atoms in the primitive cell, 25.70 Å³ per atom, 5.23 g/cm³", "The crystal began in space group Pnma with 24 atoms in the primitive cell, and lost some of that symmetry.", "Neighbours: Ba1 has 9 Se at 3.39 to 3.83 Å. Ba2 has 9 Se at 3.33 to 4.06 Å and 2 Fe at 3.90 Å [2 more Se at 4.57 to 4.70 Å]. Fe1 and Fe2 have 4 Se at 2.40 to 2.50 Å and 3 Fe at 2.52 to 2.90 Å [FeSe₄ tetrahedron, angles 98 to 118°]. Se1 has 2 Fe at 2.45 Å (72° apart) and 4 Ba (2 at 3.53, 1 at 3.67 and 1 at 3.83 Å). Se2 has 4 Fe (2 at 2.45 and 2 at 2.46 Å) and 2 Ba at 3.69 Å. Se3 and Se4 have 2 Fe at 2.40 to 2.44 Å (64 to 73° apart) and 3 Ba at 3.33 to 3.40 Å. Se5 has 4 Fe at 2.50 Å and 2 Ba at 3.46 Å. Se6 has 2 Fe at 2.42 Å (63° apart) and 4 Ba (2 at 3.50, 1 at 3.55 and 1 at 4.06 Å).", "Formation energy: −1.189 eV per atom, from bcc Ba (space group Im-3m), ferromagnetic bcc Fe (space group Im-3m) and trigonal Se (space group P3_121).", "Magnetism: antiferromagnetic, with no net moment. Spins are parallel out to 2.63 Å, and opposed in all of the Fe1–Fe1 pairs at 2.89 Å and in all of the Fe2–Fe2 pairs at 2.90 Å. The moments within atomic spheres, whose radii are about 0.4 of each atom's shortest bond and so grow with it, are Fe2 ±3.35, Fe1 ±3.35, Se5 ±0.15, Se4 ±0.12, Se6 ±0.13 μB. r²SCAN searched the magnetic orders from 38 collinear starts, and its best with opposed spins was then relaxed in r²SCANh, as were parallel spins. In r²SCANh it lies 125 meV per Fe below them. On r²SCANh's own k-mesh, which can miss the band edges, the parallel state's gap is 0.72 eV, against this one's 1.89. In r²SCAN itself, the best order with opposed spins lies 174 meV per Fe below parallel spins. The parallel state has little or no gap there.", "r²SCAN had relaxed the crystal to 25.43 Å³ per atom.", "Band gap (r²SCANh): 1.91 eV, direct. That is in the zone of the magnetic cell, which is twice as large as the crystal's primitive cell and folds its bands. On this structure r²SCAN's gap is 1.08 eV, and its least direct gap is 1.10 eV."]}, "run_times": {"this_calculation": ["r²SCAN single point, 37 runs: from 35 s (24 atoms, 60 k-points, light settings) to 10 min (24 atoms, 60 k-points, spin-polarised, light settings) on 4 vCPUs, summing to 2.0 h.", "r²SCAN single point, 13 runs (spin-polarised): from 24 s (24 atoms, 60 k-points, light settings) to 8.3 min (48 atoms, 72 k-points) on 16 vCPUs, summing to 23 min.", "r²SCAN single point, 5 runs (spin-polarised): from 4 s (24 atoms, 144 k-points) to 7 s (24 atoms, 60 k-points, light settings) on one H100 GPU, summing to 27 s.", "r²SCAN relaxation, 8 runs (spin-polarised): from 62 s (48 atoms, 16 k-points, 7 steps) to 3.3 min (48 atoms, 36 k-points, 6 steps) on 16 vCPUs, summing to 16 min.", "r²SCAN relaxation (48 atoms, 36 k-points, spin-polarised, 5 steps): 11 s on one H100 GPU.", "r²SCAN single point (24 atoms, 60 k-points, spin-polarised, light settings): 7.1 min on 16 vCPUs (AMD EPYC).", "r²SCANh single point, 2 runs (48 atoms, 3 k-points, spin-polarised): 90 s to 3.8 min each on 32 vCPUs.", "PBEsol+U single point (48 atoms, 4 k-points, spin-polarised): 31 s on 16 vCPUs (AMD EPYC).", "PBEsol+U single point (48 atoms, 4 k-points, spin-polarised): 6 s on one H100 GPU.", "r²SCANh single point, 2 runs (48 atoms, 3 k-points, spin-polarised): 15 to 32 min each on 32 vCPUs.", "PBEsol+U search for the lowest filling of the orbitals (48 atoms, 4 k-points, spin-polarised, light settings): 18 min on 16 vCPUs (AMD EPYC).", "PBEsol+U single point (48 atoms, 4 k-points, spin-polarised): 74 s on 16 vCPUs (Intel Xeon).", "r²SCANh relaxation, 2 runs (48 atoms, 3 k-points, spin-polarised): 3.3 min (6 steps) and 6.0 min (5 steps) on 32 vCPUs.", "r²SCAN single point with band energies, 2 runs (48 atoms, 36 k-points, spin-polarised): 2.5 min (bands at 21 k-points) and 4.3 min (bands at 27 k-points) on 16 vCPUs (AMD EPYC).", "r²SCANh single point with band energies (48 atoms, 4 k-points, bands at 2 k-points, spin-polarised): 2.9 min on 32 vCPUs (AMD EPYC).", "Together these used 61 vCPU-hours and 44 s of an H100."]}}